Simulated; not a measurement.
{"formula": "CaMg3O4", "space_group": "Pmmm", "property": "effective masses", "method": {"name": "r²SCAN without spin–orbit coupling or phonons, as the bare bands' conductivity masses, averaged over each edge's carriers at 300 K", "program": "The DFT code and BoltzTraP2 26.3.1", "known_error": "In our tests against HSE06 with spin–orbit coupling, r²SCAN's mean masses were 8% off for the electrons of 12 semiconductors and 13% off for the holes of nine, which were mostly too light."}, "notes": ["A carrier's mass is the harmonic mean over directions.", "The distance to the next band is the least at one k-point, among the states within 0.1 eV of the edge.", "The remaining notes are on the crystal's structure and ground state.", "The gap in r²SCAN is typically 20 to 30% too narrow, by our tests."], "structure": {"cell": {"a": 3.067, "b": 4.426, "c": 6.198}, "sites": [["Ca", "1a", 0, 0, 0], ["Mg", "1c", 0, 0, 0.5], ["Mg", "2t", 0.5, 0.5, 0.2617], ["O", "1e", 0, 0.5, 0], ["O", "1g", 0, 0.5, 0.5], ["O", "2s", 0.5, 0, 0.2734]], "relaxed_in": "r²SCAN", "starting_structure": "a calculated one from the Open Quantum Materials Database"}, "values": {"electron_mass_mₑ": 0.37, "electron_density_of_states_mass_mₑ": 0.36, "effective_density_of_conduction_states_at_300_K_per_cm3": 5.5e+18, "conduction_bottom_at": "Γ", "distance_to_the_next_conduction_band_eV": 1.11, "hole_mass_mₑ": 1.8, "hole_masses_by_direction_mₑ": {"along c": 1.3, "along b": 1.6, "along a": 3.6}, "hole_density_of_states_mass_mₑ": 2.9, "effective_density_of_valence_states_at_300_K_per_cm3": 1.2e+20, "valence_top_at": "Γ", "distance_to_the_next_valence_band_eV": 0.0}, "ground_state": {"method": "r²SCAN", "program": "dft", "energy_above_hull_meV_per_atom": 101, "magnetic_order": "none"}, "run_times": {"this_property": ["r²SCAN single point with band energies, 5 runs (8 atoms, 108 k-points): from 7 s (bands at 117 k-points) to 14 s (bands at 249 k-points) on 4 vCPUs (AMD EPYC), summing to 48 s.", "BoltzTraP2, band interpolation and Boltzmann transport (8 atoms, 4 bands, 614 irreducible k-points): 9 s on 4 vCPUs (Intel Xeon).", "Together these used 3.8 vCPU-minutes."]}}